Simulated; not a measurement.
{"formula": "Ge2O3", "space_group": "R-3", "property": "band gap under pressure", "method": {"name": "r²SCAN+rVV10, from cells of slightly less and more volume with the shape and atoms relaxed, at 0 K", "program": "dft", "known_error": "In our tests of r²SCAN on nine mostly stiff crystals without moments, the gap's dE/d ln V was on average 1.0 eV from the measured one and its dE/dP 7 meV per GPa, though a soft crystal's error per GPa can be many times that."}, "notes": ["Its molecules, chains or layers are only weakly bound to one another, so the modulus, and any slope per GPa, is rough.", "The remaining notes are on the crystal's structure and ground state.", "The gap in r²SCAN+rVV10 is typically 20 to 30% too narrow, by our tests."], "caution": "Some of these results are doubtful; see the notes after them.", "values": {"gap_slope_with_pressure_meV_per_GPa": -149, "gap_slope_with_log_volume_eV": 4.27, "least_direct_gap_slope_with_log_volume_eV": null, "hydrostatic_bulk_modulus_GPa": 28.7}, "structure": {"cell": {"a": 4.837, "c": 19.571}, "sites": [["Ge", "6c", 0, 0, 0.1042], ["Ge", "6c", 0, 0, 0.3331], ["O", "18f", 0.0007, 0.3507, 0.053]], "relaxed_in": "r²SCAN+rVV10", "starting_structure": "a calculated one from the Open Quantum Materials Database"}, "ground_state": {"method": "r²SCAN+rVV10", "program": "dft", "energy_above_hull_meV_per_atom": 105, "band_gap_eV": 3.2, "magnetic_order": "none"}, "notes_on_the_results": {"notes": ["With 2% less and more volume (steps of 0.02 in ln V), and the shape and atoms relaxed, the pressure changes by +0.66 and −0.49 GPa, which is a bulk modulus of 28.7 GPa. Each 1% of volume changes a by 0.06% and c by 0.89%.", "The r²SCAN+rVV10 gap changes by −83 meV when squeezed and by +87 meV when stretched, so dE/d ln V is 4.27 eV and dE/dP is −148.9 meV per GPa.", "The least direct gap changes by −56 meV when squeezed and by +35 meV when stretched. Those make no single slope. The squeezed side alone gives a dE/d ln V of 2.80 eV and the stretched side 1.73, and neither counts as a result."]}, "run_times": {"this_property": ["r²SCAN+rVV10 relaxation in a fixed cell, 5 runs (10 atoms, 320 k-points): from 5 s (1 step) to 12 s (4 steps) on 16 vCPUs (AMD EPYC), summing to 44 s.", "r²SCAN+rVV10 single point with band energies, 3 runs (10 atoms, 81 k-points, bands at 53 k-points): 8 to 9 s each on 4 vCPUs (AMD EPYC), summing to 26 s.", "Together these used 13 vCPU-minutes."]}}